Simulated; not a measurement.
{"formula": "NaAg5Br8", "space_group": "I-4", "property": "plasma frequency and Fermi velocity", "method": {"name": "r²SCAN+rVV10", "program": "The DFT code and BoltzTraP2 26.3.1", "known_error": "In our tests on 28 metals, its plasma frequencies missed the measured ones by 13% in the median and were mostly too high, most of all in the magnets Fe and FeSn, at 1.7 and 2.6 times the measured."}, "notes": ["BoltzTraP2 interpolated the bands from 242 irreducible k-points. The sums over the Fermi surface are at 300 K, without spin–orbit coupling. The plasma frequency is Drude's, unscreened. All electrons are taken to have one mean free path λ, which isn't calculated. Correlations that make electrons heavier are left out."], "caution": "The crystal's structure or ground state is in some doubt; see the notes after the results.", "values": {"plasma_frequency_eV": 1.68, "rms_fermi_velocity_1e5_m_per_s": 1.94, "resistivity_times_mean_free_path_1e-16_ohm_m2": 36.3, "lowest_plasma_frequency_eV": 1.18, "highest_plasma_frequency_eV": 1.88, "resistivity_times_mean_free_path_along_best_axis_1e-16_ohm_m2": 28.5, "resistivity_times_mean_free_path_along_worst_axis_1e-16_ohm_m2": 81.2}, "structure": {"cell": {"a": 9.18, "c": 8.271}, "sites": [["Na", "2a", 0, 0, 0], ["Ag", "2c", 0, 0.5, 0.25], ["Ag", "8g", 0.2535, 0.213, 0.3754], ["Br", "8g", 0.0379, 0.7817, 0.3494], ["Br", "8g", 0.0452, 0.712, 0.9001]], "relaxed_in": "r²SCAN+rVV10", "starting_structure": "a calculated one from the Alexandria database"}, "ground_state": {"method": "r²SCAN+rVV10", "program": "dft", "energy_above_hull_meV_per_atom": 30, "magnetic_order": "none"}, "notes_on_the_results": {"notes": ["The plasma frequency is 1.88 eV in the ab plane and 1.18 along c, with a root mean square of 1.68. On their own k-mesh, these sums have 0.71 states per eV and atom at the Fermi level.", "The resistivity times λ is 28.5 × 10⁻¹⁶ Ω m² in the ab plane and 81.2 along c, with a harmonic mean of 36.3.", "The remaining notes are on the crystal's structure and ground state.", "The crystal's relaxation moved far from the starting structure.", "The ground state's Fermi level lies about 0.2 eV below a gap of about 2.2 eV, with 2 holes between them for every 14 atoms.", "By the formula's charges, there are holes on its Ag or its anions, which r²SCAN+rVV10 may spread too far. So the real crystal may have moments or a gap, as most other salts with such holes do in our calculations."]}, "run_times": {"this_property": ["r²SCAN+rVV10 single point with band energies, 5 runs (14 atoms, 5×5×5 k-mesh): from 13 s (bands at 36 k-points) to 55 s (bands at 320 k-points) on 16 vCPUs, summing to 2.7 min.", "BoltzTraP2, band interpolation and Boltzmann transport, 3 runs (14 atoms, 6 bands): from 5 s (36 irreducible k-points) to 6 s (242 irreducible k-points) on 4 vCPUs (Intel Xeon), summing to 16 s.", "Together these used 45 vCPU-minutes."]}}